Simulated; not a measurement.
{"formula": "Ir2GeAs", "space_group": "Pmc2_1", "property": "electric field gradients and quadrupole couplings", "method": {"name": "r²SCAN", "program": "dft", "known_error": "These runs use's own PAW data, which differ from the ground state's."}, "notes": ["The gradients are for atoms at rest. Vzz is the tensor's principal value of largest size. A coupling is the size of eQVzz/h, for the isotope's tabulated quadrupole moment Q (Stone, IAEA, INDC(NDS)-0833, 2021). A site's number counts its element's sites in the structure's order.", "Spin–orbit coupling is left out, which can move the gradients at and beside Ir. In our tests it moved some heavy elements' by next to nothing, and Bi's in Bi₂Se₃ by over half."], "caution": "Some of these results are doubtful; see the notes after them.", "structure": {"cell": {"a": 3.683, "b": 6.147, "c": 5.565}, "sites": [["Ir", "2a", 0, 0.0432, 0], ["Ir", "2b", 0.5, 0.4492, 0.02], ["Ge", "2a", 0, 0.3412, 0.708], ["As", "2b", 0.5, 0.1692, 0.3294]], "relaxed_in": "r²SCAN", "starting_structure": "a calculated one from the Open Quantum Materials Database"}, "values": {"sites": {"Ir1": {"Vzz_1e21_V_per_m2": -17.3, "asymmetry": 0.98, "isotope": "191Ir", "quadrupole_coupling_size_MHz": 342, "highest_NQR_line_MHz": 197}, "Ir2": {"Vzz_1e21_V_per_m2": 8.34, "asymmetry": 0.98, "isotope": "191Ir", "quadrupole_coupling_size_MHz": 165, "highest_NQR_line_MHz": 94.5}, "Ge": {"Vzz_1e21_V_per_m2": 10.4, "asymmetry": 0.87, "isotope": "73Ge", "quadrupole_coupling_size_MHz": 49.3, "highest_NQR_line_MHz": 7.69}, "As": {"Vzz_1e21_V_per_m2": -9.87, "asymmetry": 0.94, "isotope": "75As", "quadrupole_coupling_size_MHz": 74.2, "highest_NQR_line_MHz": 42.2}}}, "ground_state": {"method": "r²SCAN", "program": "dft", "energy_above_hull_meV_per_atom": 45, "magnetic_order": "none"}, "notes_on_the_results": {"notes": ["By Löwdin's projections in the DFT code, Ir1's d orbitals hold 8.10 electrons, and dxy + dx²−y² − (dxz + dyz)/2 − dz² is −0.04, with z along the axis of Vzz; Ir2's d orbitals hold 8.11 electrons, and dxy + dx²−y² − (dxz + dyz)/2 − dz² is −0.11, with z along the axis of Vzz. These counts move charge from anions to cations, so they compare only between sites with like neighbours, and to about 0.03 electron. A positive imbalance makes Vzz more positive, but uneven p orbitals, which aren't counted, often outweigh it.", "The gradient at Ir1 and Ir2 is less sure than the known error says.", "At Ge and As, a coarser mesh of k-points may change the gradient by up to a quarter, or by 0.04 × 10²¹ V/m² where it is small.", "Where the asymmetry is near 1, Vzz's sign and axis say little."]}, "run_times": {"this_property": ["r²SCAN single point with electric field gradients (8 atoms, 3,080 k-points): 2.5 min on 4 vCPUs (Intel Xeon).", "r²SCAN single point with electric field gradients on a coarser k-mesh as a check (8 atoms, 1,512 k-points): 1.9 min on 4 vCPUs (Intel Xeon).", "r²SCAN single point (8 atoms, 672 k-points): 47 s on 4 vCPUs (AMD EPYC).", "Together these used 21 vCPU-minutes."]}}